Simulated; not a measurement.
{"material": "amorphous Sn₃₇In₃₁Si₂₃Hf₉ oxide", "nominal_atomic_percent": {"Hf": 3.16, "In": 10.9, "O": 64.85, "Si": 8.08, "Sn": 13.01}, "how_its_cells_were_made": "The learned potential PET-MAD-S 1.6 cooled 6 melts of about 100 atoms (starting temperature 3300 to 4100 K) at 74 to 91 K/ps, with its pressure corrected to DFT's, to 45% of their starting temperature, and then to 300 K in a few ps. VASP, in r²SCAN+rVV10 without spin, then relaxed each glass's atoms and volume at 0 K. Springs kept the hot anions from pairing. So fast a quench leaves more disorder than a real glass has, and the composition may really crystallise or unmix.", "cell": "Number 1 of 6. One cell's values scatter about the glass's.", "atoms_in_the_cell": {"Hf": 3, "In": 10, "O": 63, "Si": 8, "Sn": 13}, "structure": {"method": "A learned potential's quench, last relaxed in r²SCAN+rVV10 by our DFT code.", "cubic_cell_side_angstrom": 10.807, "positions_angstrom": {"Hf": [[3.14, 9.47, 1.77], [7.54, 4.85, 0.34], [8.04, 6.79, 3.34]], "In": [[1.87, 3.46, 5.23], [3.52, 3.73, 9.59], [6.75, 8.61, 10.75], [5.65, 9.85, 7.02], [8.71, 2.81, 3.59], [3.69, 9.04, 9.36], [8.24, 10.48, 5.26], [4.77, 6.5, 1.07], [6.42, 0.93, 9.68], [10.22, 2.01, 6.47]], "O": [[0.71, 8.2, 5.16], [2.22, 0.91, 8.92], [1.9, 9.97, 6.8], [2.98, 10.37, 10.71], [1.83, 0.35, 1.63], [0.12, 7.22, 0.46], [2.46, 2.42, 0.18], [6.26, 4.11, 6.76], [5.71, 9.83, 9.21], [10.8, 2.53, 4.43], [9.55, 1.16, 8.28], [10.12, 9.59, 1.78], [7.46, 3.05, 1.72], [8.18, 1.56, 10.58], [9.59, 7.88, 8.18], [5.0, 2.44, 9.05], [6.19, 3.33, 3.98], [3.73, 4.82, 3.4], [4.48, 8.49, 0.48], [1.57, 8.23, 2.37], [6.61, 1.0, 7.47], [4.35, 10.41, 2.89], [4.82, 2.64, 1.71], [6.07, 5.02, 1.85], [7.97, 0.05, 3.15], [6.93, 6.55, 7.52], [1.42, 5.06, 2.09], [0.23, 0.87, 10.65], [2.28, 2.5, 3.34], [4.81, 5.36, 8.53], [8.45, 1.77, 5.38], [8.34, 8.28, 4.75], [3.97, 3.33, 5.82], [2.4, 4.61, 8.08], [3.99, 0.64, 6.97], [7.27, 4.38, 9.2], [10.18, 7.13, 2.9], [3.86, 6.17, 5.67], [1.58, 1.73, 6.48], [1.16, 10.52, 4.25], [8.55, 9.7, 10.23], [3.56, 4.92, 0.46], [9.83, 1.61, 2.11], [9.56, 4.05, 0.28], [6.7, 6.05, 4.55], [9.74, 6.28, 5.87], [9.12, 4.81, 3.22], [6.64, 10.54, 0.97], [0.26, 4.05, 6.66], [6.85, 8.12, 2.29], [0.0, 5.52, 9.06], [6.16, 10.08, 5.02], [8.52, 6.31, 1.2], [3.91, 7.53, 2.74], [2.6, 7.22, 9.36], [6.41, 6.58, 10.55], [10.2, 10.3, 6.25], [0.59, 3.06, 8.98], [7.84, 9.44, 7.19], [1.28, 5.67, 4.77], [1.32, 6.79, 7.16], [0.58, 9.38, 9.23], [4.24, 8.35, 7.49]], "Si": [[6.04, 3.43, 2.37], [0.81, 9.75, 5.61], [2.4, 0.64, 7.35], [0.47, 6.7, 5.77], [1.88, 0.85, 10.65], [6.38, 5.14, 8.07], [0.02, 8.18, 1.82], [0.75, 4.43, 8.16]], "Sn": [[8.72, 0.11, 1.2], [3.03, 3.55, 1.86], [5.21, 2.31, 7.02], [9.58, 9.92, 8.49], [5.2, 4.83, 4.98], [0.75, 1.21, 3.06], [2.44, 6.42, 3.36], [9.91, 2.34, 9.99], [10.31, 5.4, 1.64], [0.55, 7.41, 9.2], [3.37, 6.5, 7.56], [8.37, 7.51, 6.62], [6.21, 9.9, 3.0]]}}, "density": {"method": "The volume that VASP's r²SCAN+rVV10 gave after the learned potential's quench.", "known_error": "It was 4% from the measured density (root mean square) in 45 oxide glasses and dense films.", "g_per_cm3": 5.87}, "thermal_conductivity": {"method": "Calculated by the harmonic theory of Allen and Feldman, in r²SCAN+rVV10 without spin, by our plane-wave PAW DFT code. That relaxed the cell's atoms again at its volume, to 0.003 eV/Å, and found its force constants by perturbation theory, at 500 eV and Γ. They were interpolated to 4×4×4 wavevectors, with the long-ranged forces of the Born charges. A mode's diffusivity sums its couplings to the others by the heat flux, and we gave that sum's delta function a Gaussian's standard deviation of 1.2 meV, which is four spacings of the lower half of the modes. The modes have Bose–Einstein statistics, and the structure is frozen at every temperature. Anharmonicity, the long free paths of sound waves, any electrons' heat and a film's interfaces are left out.", "known_error": "It usually reads low, and it failed its check on films. For about 55 bulk oxide glasses at room temperature, it gave a median 0.8 of the measured value, and 0.65 to 1.1 for eight in ten. About a quarter of those were measured as diffusivities, which we multiplied by our own heat capacities. For 19 oxide and nitride films the median was 0.8 too, but that range was 0.5 to 1.6, and it predicted the changes between one laboratory's films no better than assuming none. In–Zn and In–Ga–Zn oxides read 0.45 to 0.75, and no oxide of Hf or Zr could be checked. Other temperatures are nearly unchecked, and the cold values can be much lower still, as Si₃N₄'s was at 100 K.", "at_300_k_w_per_m_k": 0.673, "along_x_y_and_z_at_300_k_w_per_m_k": [0.629, 0.665, 0.724], "by_temperature_w_per_m_k": {"100 K": 0.373, "150 K": 0.492, "200 K": 0.575, "250 K": 0.632, "300 K": 0.673, "400 K": 0.723, "500 K": 0.752, "600 K": 0.769}}, "dielectric_response": {"method": "Perturbation theory in r²SCAN+rVV10 by our DFT code, on a shifted 2×2×2 mesh, with the ions' part from the harmonic modes at Γ. One soft mode can dominate that part in a cell.", "known_error": "These weren't themselves checked against measurements. In 356 oxide cells both constants were a median 2% above those of a method in VASP, whose static constant erred by about 25% against measured oxides. That one was 1.6 to 1.8 times too high for five of nine films with much La or Zr, and only 0.4 to 0.6 of the four highest measured constants, those of Nb₂O₅, SrTa₂O₆, LaLuO₃ and a bismuth borate.", "electronic_dielectric_constant": 3.74, "static_dielectric_constant": 12.2, "mean_born_charges_e": {"Hf": 4.49, "In": 3.29, "O": -1.99, "Si": 3.43, "Sn": 3.99}}, "run_times": ["r²SCAN+rVV10 relaxation, perturbation theory with a field and Allen–Feldman sums in our DFT code (97 atoms): 634 s on 16 vCPUs (AMD EPYC)."]}